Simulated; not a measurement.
{"formula": "Zn3InGaO6", "space_group": "R3m", "property": "Bader charges", "method": {"name": "r²SCAN, with Bader's analysis of the density", "program": "our DFT code", "known_error": "In our tests on over 100 crystals, our DFT code's and VASP's mean charges of an element differed by 0.01 e in the median, and by about 0.3 e at most, in perchlorates, where our DFT code's match a calculation with all the electrons."}, "notes": ["Sites are numbered by element in the order of the structure's list, and are given only where an element's atoms differ by 0.05 e or more.", "A Bader charge is not an oxidation state: in a salt it's usually smaller, and in an alloy it also counts how the atoms share the space.", "Our own script averages the atoms' charges, and gives any maximum of the density on a bond between two like atoms of a non-metal or metalloid to those atoms.", "The remaining notes are on the crystal's structure and ground state.", "The gap of an oxide of Zn, Cd, In or tetravalent Sn in r²SCAN is often half the real one."], "structure": {"cell": {"a": 3.288, "c": 41.391}, "sites": [["Zn", "3a", 0, 0, 0], ["Zn", "3a", 0, 0, 0.1243], ["Zn", "3a", 0, 0, 0.5197], ["In", "3a", 0, 0, 0.2599], ["Ga", "3a", 0, 0, 0.3955], ["O", "3a", 0, 0, 0.0624], ["O", "3a", 0, 0, 0.1719], ["O", "3a", 0, 0, 0.3481], ["O", "3a", 0, 0, 0.4431], ["O", "3a", 0, 0, 0.5671], ["O", "3a", 0, 0, 0.9528]], "relaxed_in": "r²SCAN", "starting_structure": "a calculated one from the Materials Project"}, "values": {"mean_charges_e": {"Zn": 1.3, "In": 1.95, "Ga": 1.97, "O": -1.3}, "charges_of_unlike_sites_e": {"O1": -1.34, "O2": -1.28, "O3": -1.3, "O4": -1.3, "O5": -1.3, "O6": -1.3}, "mean_basin_volumes_Å3": {"Zn": 10.5, "In": 11.8, "Ga": 7.9, "O": 13.0}}, "ground_state": {"method": "r²SCAN", "program": "our DFT code", "energy_above_hull_meV_per_atom": 14, "magnetic_order": "none"}, "run_times": {"this_property": ["Our DFT code, r²SCAN single point with Bader charges (11 atoms, 361 k-points): 28 s on 4 vCPUs (AMD EPYC)."]}}